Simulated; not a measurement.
{"formula": "Ag2Pd14Te9", "space_group": "I4/m", "property": "relaxed structure and formation energy", "method": {"name": "r²SCAN", "program": "our DFT code", "known_error": "On compounds other than oxides and halides in our tests, it missed measured formation enthalpies by 0.06 eV per atom and volumes by 1.6% on average. Its competing phases and elements may have used one too. Put on one zero, their energies agreed within 0.13 meV per atom in nine of ten, but about one magnetic run in fifty ended in another state."}, "notes": ["A learned potential took the relaxation's first steps, and DFT finished it. No distortion of lower symmetry was looked for, except any that an order of spins or orbitals brings, so the crystal may be unstable against one.", "The values with spin–orbit coupling rest on a further run, with no atom moved. All the others leave it out. In our tests on six compounds, our DFT code and VASP differed by 0.01 eV per atom on average in the coupling's effect on the formation energy.", "The hull is built from a list of measured and predicted phases of these elements, in the same method. Most of those were relaxed by a learned potential and then loosely by DFT, which in a few left the potential's cell as it was.", "In our tests the cohesive energies of 22 transition metals missed by 0.4 eV per atom on average, and a compound carries its elements' errors in proportion.", "The states at the Fermi level are averaged over about 0.1 eV.", "A label such as Pd1 counts that element's sites, in the structure's order.", "The formation energy is relative to fcc Ag, fcc Pd (ferromagnetic in r²SCAN, unlike the real metal; the moments lower that metal by about 10 meV per Pd atom) and trigonal Te.", "Our list of phases has no other structure of this formula, so none was compared."], "values": {"formation_energy_eV_per_atom": -0.325, "energy_above_hull_meV_per_atom": 40, "cohesive_energy_eV_per_atom": 3.67, "band_gap_eV": 0.0, "states_at_fermi_level_per_eV_per_atom": 0.37, "unenhanced_sommerfeld_coefficient_mJ_per_K2_per_mol_of_atoms": 0.87, "density_g_per_cm3": 9.71, "volume_Å3_per_atom": 19.53, "magnetic_order": "none", "formation_energy_with_spin_orbit_eV_per_atom": -0.313, "band_gap_with_spin_orbit_eV": 0.0, "states_at_fermi_level_with_spin_orbit_per_eV_per_atom": 0.37, "dimensions_of_bonding": 3, "is_polar": false, "nearest_neighbours_Å": {"Pd–Te": 2.68, "Ag–Pd": 2.94}, "neighbours": {"Ag": "8 Pd (4 at 2.94 and 4 at 3.02 Å) and 4 Te at 3.07 Å", "Pd1": "4 Te at 2.71 Å and 6 Pd (2 at 2.79 and 4 at 3.11 Å)", "Pd2": "4 Te (2 at 2.72 and 2 at 2.82 Å), 5 Pd (1 at 2.79, 2 at 2.88 and 2 at 3.13 Å) and 2 Ag at 3.02 Å", "Pd3": "4 Te (1 at 2.68, 1 at 2.72 and 2 at 2.73 Å), 1 Ag at 2.94 Å and 5 Pd at 2.95 to 3.38 Å", "Te1": "8 Pd at 2.68 Å", "Te2": "6 Pd at 2.71 to 2.82 Å and 1 Ag at 3.07 Å"}, "lowest_mixture_of_other_formulas": [{"formula": "Pd3Te2", "space_group": "R32", "share_of_atoms": 0.9, "formation_energy_eV_per_atom": -0.398, "structure_is_from": "OQMD"}, {"formula": "PdAg5", "space_group": "Cmmm", "share_of_atoms": 0.06, "formation_energy_eV_per_atom": -0.052, "structure_is_from": "Alexandria"}, {"formula": "PdAg3", "space_group": "P4/mmm", "share_of_atoms": 0.04, "formation_energy_eV_per_atom": -0.075, "structure_is_by_analogy": true}], "energy_above_that_mixture_meV_per_atom": 40}, "measured": ["Measured at an unlisted temperature: a = 8.960 Å and c = 11.822 Å (Vymazalová et al., Mineralogical Magazine 78, 1743, 2014; COD 9017688). The relaxed volume is 2.9% larger. In the measured cell, the relaxed fractional coordinates put every atom within 0.08 Å of its measured place.", "Measured: density 9.9 g/cm³ (lukkulaisvaaraite, measured on synthetic sample).", "Measured: density 9.993 g/cm³ (lukkulaisvaaraite, calculated from X-ray cell).", "Measured: volume 18.98 Å³/atom (diffraction)."], "structure": {"cell": {"a": 9.032, "c": 11.97}, "sites": [["Ag", "4e", 0, 0, 0.3142], ["Pd", "4c", 0, 0.5, 0], ["Pd", "8h", 0.2948, 0.4063, 0], ["Pd", "16i", 0.0713, 0.2194, 0.1414], ["Te", "2a", 0, 0, 0], ["Te", "16i", 0.1278, 0.3105, 0.3539]], "relaxed_in": "r²SCAN", "before_relaxation": {"source": "a measured one from the Crystallography Open Database", "space_group": "I4/m", "cell": {"a": 8.96, "c": 11.822}, "sites": [["Ag", "4e", 0, 0, 0.3081], ["Pd", "4c", 0, 0.5, 0], ["Pd", "8h", 0.2949, 0.4068, 0], ["Pd", "16i", 0.0718, 0.221, 0.1384], ["Te", "2a", 0, 0, 0], ["Te", "16i", 0.1262, 0.312, 0.352]]}}, "notes_on_the_results": {"notes": ["Through its 4 Te, Ag shares edges with 4 Pd, and corners with 16 Pd. Through its 4 Te, Pd1 shares edges with 4 Pd, and corners with 4 Ag and 12 Pd (Pd–Te–Pd 70 to 136°). Through its 4 Te, Pd2 shares edges with 2 Ag and 4 Pd, and corners with 12 Pd (Pd–Te–Pd 70 to 131°). Through its 4 Te, Pd3 shares edges with 3 Pd, and corners with 3 Ag and 16 Pd (Pd–Te–Pd 70 to 180°).", "The relaxed crystal is itself among the listed phases, and the Materials Project or the COD lists a sample in its space group.", "No lower state came from starting with parallel spins."]}, "run_times": {"relaxation_and_ground_state": ["The learned potential PET-MAD, first guess at the structure, which DFT may not use (25 atoms): 13 s on 4 vCPUs (AMD EPYC).", "Our DFT code, r²SCAN single point, 2 runs (25 atoms): 28 s (3×3×3 k-mesh, spin-polarised) and 33 s (4×4×4 k-mesh, light settings) on 4 vCPUs (AMD EPYC).", "Our DFT code, r²SCAN single point, 3 runs (25 atoms): from 17 s (4×4×4 k-mesh, spin-polarised, light settings) to 24 s (192 k-points) on 16 vCPUs (AMD EPYC), summing to 60 s.", "Our DFT code, r²SCAN relaxation (25 atoms, 72 k-points, 5 steps): 19 s on 16 vCPUs (AMD EPYC).", "Our DFT code, r²SCAN single point with band energies (25 atoms, 108 k-points, bands at 81 k-points): 40 s on 16 vCPUs (AMD EPYC).", "Our DFT code, r²SCAN single point with density of states (25 atoms, 4×4×4 k-mesh, 8×8×8 k-mesh for the density of states): 26 s on 16 vCPUs (AMD EPYC).", "Our DFT code, r²SCAN+SOC single point with density of states (25 atoms, 4×4×4 k-mesh, 8×8×8 k-mesh for the density of states): 1.9 min on 16 vCPUs (AMD EPYC).", "Together these used 75 vCPU-minutes."]}}